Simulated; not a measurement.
{"formula": "Cu3Au12In", "space_group": "P4/mmm", "property": "electric field gradients and quadrupole couplings", "method": {"name": "r²SCAN", "program": "dft", "known_error": "These runs use's own PAW data, which differ from the ground state's."}, "notes": ["The gradients are for atoms at rest. Vzz is the tensor's principal value of largest size. A coupling is the size of eQVzz/h, for the isotope's tabulated quadrupole moment Q (Stone, IAEA, INDC(NDS)-0833, 2021). A site's number counts its element's sites in the structure's order.", "Spin–orbit coupling is left out, which can move the gradients at and beside Au and In. In our tests it moved some heavy elements' by next to nothing, and Bi's in Bi₂Se₃ by over half."], "caution": "Some of these results are doubtful; see the notes after them.", "structure": {"cell": {"a": 4.067, "c": 16.155}, "sites": [["Cu", "1a", 0, 0, 0], ["Cu", "2g", 0, 0, 0.2422], ["Au", "1c", 0.5, 0.5, 0], ["Au", "1d", 0.5, 0.5, 0.5], ["Au", "2h", 0.5, 0.5, 0.2428], ["Au", "4i", 0, 0.5, 0.1212], ["Au", "4i", 0, 0.5, 0.3648], ["In", "1b", 0, 0, 0.5]], "relaxed_in": "r²SCAN", "starting_structure": "a calculated one from the Alexandria database"}, "values": {"sites": {"Cu1": {"Vzz_1e21_V_per_m2": null}, "Cu2": {"Vzz_1e21_V_per_m2": null}, "Au1": {"Vzz_1e21_V_per_m2": -5.03, "asymmetry": 0.0, "Vzz_axis": "along c", "isotope": "197Au", "quadrupole_coupling_size_MHz": 66.6, "highest_NQR_line_MHz": 33.3}, "Au2": {"Vzz_1e21_V_per_m2": -10.1, "asymmetry": 0.0, "Vzz_axis": "along c", "isotope": "197Au", "quadrupole_coupling_size_MHz": 134, "highest_NQR_line_MHz": 67.0}, "Au3": {"Vzz_1e21_V_per_m2": -4.98, "asymmetry": 0.0, "Vzz_axis": "along c", "isotope": "197Au", "quadrupole_coupling_size_MHz": 65.8, "highest_NQR_line_MHz": 32.9}, "Au4": {"Vzz_1e21_V_per_m2": -6.06, "asymmetry": 0.17, "Vzz_axis": "at right angles to c", "isotope": "197Au", "quadrupole_coupling_size_MHz": 80.1, "highest_NQR_line_MHz": 40.2}, "Au5": {"Vzz_1e21_V_per_m2": -6.64, "asymmetry": 0.17, "Vzz_axis": "at right angles to c", "isotope": "197Au", "quadrupole_coupling_size_MHz": 87.8, "highest_NQR_line_MHz": 44.1}, "In": {"Vzz_1e21_V_per_m2": 1.35, "asymmetry": 0.0, "isotope": "115In", "quadrupole_coupling_size_MHz": 25.2, "highest_NQR_line_MHz": 4.21}}}, "ground_state": {"method": "r²SCAN", "program": "dft", "energy_above_hull_meV_per_atom": 20, "magnetic_order": "none"}, "notes_on_the_results": {"notes": ["In 10²¹ V/m², Vzz comes out as +0.02 (asymmetry 0.00) at Cu1 and +0.09 (asymmetry 0.00) at Cu2. That isn't given as a value, since it changes much with the k-points.", "At Au1, a coarser mesh of k-points changes the gradient by 10%.", "At Au3, a coarser mesh of k-points changes the gradient by 11%.", "At Au5, a coarser mesh of k-points changes the gradient by 5%.", "By Löwdin's projections in the DFT code, Au2's d orbitals hold 9.72 electrons, and dxy + dx²−y² − (dxz + dyz)/2 − dz² is −0.05, with z along the axis of Vzz; Au4's d orbitals hold 9.76 electrons, and dxy + dx²−y² − (dxz + dyz)/2 − dz² is +0.02, with z along the axis of Vzz; Au5's d orbitals hold 9.74 electrons, and dxy + dx²−y² − (dxz + dyz)/2 − dz² is −0.01, with z along the axis of Vzz. These counts move charge from anions to cations, so they compare only between sites with like neighbours, and to about 0.03 electron. A positive imbalance makes Vzz more positive, but uneven p orbitals, which aren't counted, often outweigh it.", "The gradient at Au1, Au2, Au3, Au4 and Au5 is less sure than the known error says. Those of linear gold(I) were 11 to 38% too small, and those of square-planar gold(III) up to 1.9 mm/s off, most of all where the measured one is near zero.", "At In, a coarser mesh of k-points may change the gradient by up to a quarter, or by 0.04 × 10²¹ V/m² where it is small."]}, "run_times": {"this_property": ["r²SCAN single point with electric field gradients (16 atoms, 726 k-points): 90 s on 4 vCPUs (Intel Xeon).", "r²SCAN single point with electric field gradients on a coarser k-mesh as a check (16 atoms, 324 k-points): 65 s on 4 vCPUs (Intel Xeon).", "r²SCAN single point (16 atoms, 768 k-points): 25 s on 16 vCPUs (AMD EPYC).", "Together these used 17 vCPU-minutes."]}}